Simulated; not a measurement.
{"series": "Core levels after adsorption of the compounds SiX4 on hydroxylated α-Al₂O₃(0001), with 15.3 bridging OH per nm²", "what_changes": "the ligands", "about": "These values are gathered from the members' own records, and the series may have further members that aren't given here. A pair of members is compared in the methods that have both. The methods disagree on it if two put it in opposite orders, each by more than any stated margin, and it's otherwise too close to tell if one is within that margin. Signs are counted likewise. A percentage is null where the mean size is within the margin. Agreement between methods doesn't show that they're right.", "quantities": [{"quantity": "Si 2p3/2 binding energy from the clean face's vacuum level, in eV", "methods_and_checks": ["Plane-wave PAW DFT in VASP 6.6.1, as the difference of total energies with and without a core hole, corrected on a surface for the hole's periodic images. Each functional takes the same structure, which r²SCAN+rVV10 in our DFT code relaxed, mostly from a learned potential's proposal. Each element's binding energies are tied to one measured line, so the functionals' agreement on their size shows little, and it's their changes between members that test them. The runs have a frozen core, and on our test molecules r²SCAN's 2p shifts of Al, Si, P and S were on average 6 to 7% larger than all-electron PySCF's, by up to 0.6 eV, and some metals' were off by as large a share or more. A small shift whose initial- and final-state parts nearly cancel can be off by a larger one. A member with unlike atoms of an element gives the sort that its note names. Unless the quantity names an element, that atom can be of another element from one member to the next, as the one that binds comes first. Outside metals each face has its own zero, its vacuum level, so a change of binding energy between faces includes that of their potentials, and spectra wouldn't show it as it stands. Members can differ in their site and coverage, and their own records have the known errors."], "members": [{"member": "SiF4", "note": "2p3/2 of Si in SiF4, bonded to 4 F, and to O of the surface; its own record has a doubt; its sort is unchecked against measurements", "r²SCAN": 108.37, "HSE06": 108.41, "PBEsol": 108.07}, {"member": "Si(OEt)4", "note": "2p3/2 of Si in Si(OEt)4 (which has no bond to the surface), bonded to 4 O; its sort is unchecked against measurements", "r²SCAN": 107.05, "HSE06": 107.09, "PBEsol": 106.87}], "agreement": {"margin": 0.1, "all methods": {"on_each_member's_sign": {"agree": 2, "disagree": 0}, "on_each_pair's_order": {"agree": 1, "disagree": 0}}, "HSE06 against r²SCAN": {"on_each_member's_sign": {"agree": 2, "disagree": 0}, "on_each_pair's_order": {"agree": 1, "disagree": 0}, "mean_difference": 0.04, "mean_absolute_difference_as_percent_of_the_mean_size": 0.0, "mean_absolute_difference_in_changes_between_members_as_percent_of_their_mean_size": 0.0}, "PBEsol against r²SCAN": {"on_each_member's_sign": {"agree": 2, "disagree": 0}, "on_each_pair's_order": {"agree": 1, "disagree": 0}, "mean_difference": -0.24, "mean_absolute_difference_as_percent_of_the_mean_size": 0.2, "mean_absolute_difference_in_changes_between_members_as_percent_of_their_mean_size": 9.1}}}, {"quantity": "shift of the named atom's line from the free molecule's, in eV", "methods_and_checks": ["Plane-wave PAW DFT in VASP 6.6.1, as the difference of total energies with and without a core hole, corrected on a surface for the hole's periodic images. Each functional takes the same structure, which r²SCAN+rVV10 in our DFT code relaxed, mostly from a learned potential's proposal. Each element's binding energies are tied to one measured line, so the functionals' agreement on their size shows little, and it's their changes between members that test them. The runs have a frozen core, and on our test molecules r²SCAN's 2p shifts of Al, Si, P and S were on average 6 to 7% larger than all-electron PySCF's, by up to 0.6 eV, and some metals' were off by as large a share or more. A small shift whose initial- and final-state parts nearly cancel can be off by a larger one. A member with unlike atoms of an element gives the sort that its note names. Unless the quantity names an element, that atom can be of another element from one member to the next, as the one that binds comes first. Outside metals each face has its own zero, its vacuum level, so a change of binding energy between faces includes that of their potentials, and spectra wouldn't show it as it stands. Members can differ in their site and coverage, and their own records have the known errors."], "members": [{"member": "SiF4", "note": "2p3/2 of Si in SiF4, bonded to 4 F, and to O of the surface; counted from free SiF4's Si bonded to 4 F; its own record has a doubt; its sort is unchecked against measurements", "r²SCAN": -3.5, "HSE06": -3.57, "PBEsol": -3.53}, {"member": "Si(OEt)4", "note": "2p3/2 of Si in Si(OEt)4 (which has no bond to the surface), bonded to 4 O; counted from free Si(OEt)4's Si bonded to 4 O; its sort is unchecked against measurements", "r²SCAN": -0.45, "HSE06": -0.46, "PBEsol": -0.49}], "agreement": {"margin": 0.1, "all methods": {"on_each_member's_sign": {"agree": 2, "disagree": 0}, "on_each_pair's_order": {"agree": 1, "disagree": 0}}, "HSE06 against r²SCAN": {"on_each_member's_sign": {"agree": 2, "disagree": 0}, "on_each_pair's_order": {"agree": 1, "disagree": 0}, "mean_difference": -0.04, "mean_absolute_difference_as_percent_of_the_mean_size": 2.0, "mean_absolute_difference_in_changes_between_members_as_percent_of_their_mean_size": 2.0}, "PBEsol against r²SCAN": {"on_each_member's_sign": {"agree": 2, "disagree": 0}, "on_each_pair's_order": {"agree": 1, "disagree": 0}, "mean_difference": -0.035, "mean_absolute_difference_as_percent_of_the_mean_size": 1.8, "mean_absolute_difference_in_changes_between_members_as_percent_of_their_mean_size": 0.3}}}]}